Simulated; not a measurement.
{"formula": "Pd9AgZn2", "space_group": "P4/mmm", "property": "electric field gradients and quadrupole couplings", "method": {"name": "r²SCAN", "program": "our DFT code", "known_error": "In our tests on 74 crystals, 83 quadrupole couplings of various elements lay typically 10% from the measured ones, and within 25% four times in five, though small ones can be far off."}, "notes": ["The gradients are for atoms at rest. Vzz is the tensor's principal value of largest size. A coupling is the size of eQVzz/h, for the isotope's tabulated quadrupole moment Q (Stone, IAEA, INDC(NDS)-0833, 2021). A site's number counts its element's sites in the structure's order."], "caution": "Some of these results are doubtful; see the notes after them.", "values": {"sites": {"Pd1": {"Vzz_1e21_V_per_m2": 2.33, "asymmetry": 0.0, "isotope": "105Pd", "quadrupole_coupling_size_MHz": 37.3, "highest_NQR_line_MHz": 11.2}, "Pd2": {"Vzz_1e21_V_per_m2": 1.65, "asymmetry": 0.37, "isotope": "105Pd", "quadrupole_coupling_size_MHz": 26.3, "highest_NQR_line_MHz": 7.68}, "Pd3": {"Vzz_1e21_V_per_m2": -0.6, "asymmetry": 0.0, "isotope": "105Pd", "quadrupole_coupling_size_MHz": 9.62, "highest_NQR_line_MHz": 2.89}, "Pd4": {"Vzz_1e21_V_per_m2": null}, "Ag": {"Vzz_1e21_V_per_m2": 0.55, "asymmetry": 0.0}, "Zn": {"Vzz_1e21_V_per_m2": -0.33, "asymmetry": 0.0, "Vzz_axis": "along c", "isotope": "67Zn", "quadrupole_coupling_size_MHz": 0.981, "highest_NQR_line_MHz": 0.294}}}, "structure": {"cell": {"a": 3.921, "c": 11.57}, "sites": [["Pd", "1a", 0, 0, 0], ["Pd", "2e", 0, 0.5, 0.5], ["Pd", "2g", 0, 0, 0.3364], ["Pd", "4i", 0, 0.5, 0.1739], ["Ag", "1c", 0.5, 0.5, 0], ["Zn", "2h", 0.5, 0.5, 0.3368]], "relaxed_in": "r²SCAN", "starting_structure": "a calculated one from the Alexandria database"}, "ground_state": {"method": "r²SCAN", "program": "our DFT code", "energy_above_hull_meV_per_atom": 27, "magnetic_order": "none"}, "notes_on_the_results": {"notes": ["In 10²¹ V/m², Vzz comes out as −0.32 (asymmetry 0.93) at Pd4. That isn't given as a value, since it changes much with the k-points.", "At Zn, a coarser mesh of k-points changes the gradient by 9%.", "The gradient at Pd1, Pd2 and Pd3 is what is left of large parts that cancel. In our repeats of gradients over 0.3 × 10²¹ V/m² that passed our other checks, our DFT code's and VASP's sizes differed by over a quarter at 3 of 36 sites of Pd and 12 of 55 of Pt.", "At Pd1, Pd2, Pd3 and Ag, a coarser mesh of k-points may change the gradient by up to a quarter, or by 0.04 × 10²¹ V/m² where it is small.", "Where the asymmetry is near 1, Vzz's sign and axis say little."]}, "run_times": {"this_property": ["Our DFT code, r²SCAN single point with electric field gradients (12 atoms, 1,024 k-points): 22 s on 16 vCPUs (Intel Xeon).", "Our DFT code, r²SCAN single point with electric field gradients (12 atoms, 486 k-points): 63 s on 4 vCPUs (Intel Xeon).", "Together these used 10 vCPU-minutes."]}}